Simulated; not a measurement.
{"formula": "Cs2AlF5", "space_group": "Pmn2_1", "property": "band gap", "method": {"name": "HSE06, without phonons or spin–orbit coupling, but for the values that name the coupling", "program": "dft"}, "notes": ["HSE06's band edges were sought on its k-mesh, at points where the ground state's bands lie at or near their edges, and where its own levels pointed to a narrower gap. So a place that symmetry doesn't fix is usually taken from those bands, and is only rough.", "Coordinates of k are in the reciprocal axes of the conventional cell."], "values": {"band_gap_eV": 8.08, "gap_type": "indirect", "valence_top_at": "near k = (0.4, 0.5, 0)", "conduction_bottom_at": "Γ", "least_direct_gap_eV": 8.12, "least_direct_gap_at": "Γ", "band_gap_with_spin_orbit_eV": 8.08}, "structure": {"cell": {"a": 6.323, "b": 12.727, "c": 11.46}, "sites": [["Cs", "2a", 0, 0.0096, 0], ["Cs", "2a", 0, 0.2343, 0.3303], ["Cs", "2a", 0, 0.3537, 0.9554], ["Cs", "2a", 0, 0.5618, 0.682], ["Cs", "2a", 0, 0.6644, 0.0372], ["Cs", "2a", 0, 0.819, 0.3317], ["Al", "2a", 0, 0.0899, 0.6649], ["Al", "2a", 0, 0.5281, 0.3241], ["Al", "2a", 0, 0.8775, 0.6716], ["F", "2a", 0, 0.1574, 0.7973], ["F", "2a", 0, 0.4408, 0.1973], ["F", "2a", 0, 0.6184, 0.4459], ["F", "2a", 0, 0.8122, 0.8059], ["F", "2a", 0, 0.9809, 0.5493], ["F", "4b", 0.1867, 0.9849, 0.7282], ["F", "4b", 0.209, 0.1539, 0.5965], ["F", "4b", 0.2031, 0.6089, 0.2559], ["F", "4b", 0.2101, 0.8105, 0.607], ["F", "4b", 0.2032, 0.4479, 0.3924]], "relaxed_in": "r²SCAN", "starting_structure": "a measured one from the Crystallography Open Database"}, "ground_state": {"method": "r²SCAN", "program": "dft", "energy_above_hull_meV_per_atom": 0, "band_gap_eV": 6.88, "magnetic_order": "none"}, "notes_on_the_results": {"notes": ["Spin–orbit coupling doesn't change the gap in r²SCAN on this structure, and so is taken not to change HSE06's."], "on_the_method": {"known_error": "In our tests on 19 halides to which it gave over 6 eV, HSE06 was 2 eV narrower than the measured gap on average."}}, "run_times": {"this_property": ["HSE06 single point with band energies (48 atoms, 4 k-points, bands at 7 k-points): 49 s on 32 vCPUs (AMD EPYC).", "r²SCAN+SOC single point with band energies (48 atoms, 12 k-points, with a search for the band edges over many further k-points): 6.3 min on 16 vCPUs (AMD EPYC).", "Together these used 2.1 vCPU-hours.", "Of these, the runs added for a study of the band edges with spin–orbit coupling (methods run: r²SCAN+SOC) used 1.7 vCPU-hours.", "A calculation may also rest on runs that weren't added for it."]}}